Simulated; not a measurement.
{"formula": "MgRh3", "space_group": "Imm2", "property": "surface energy and work function", "of": {"face": "(0 1 1)", "terminations": ["Mg, with Rh at 0.34 Å beneath it as cut", "Rh, with Rh at 0.26 Å and Rh at 2.04 Å beneath it as cut"]}, "method": {"name": "r²SCAN on a slab", "program": "dft", "known_error": "In our r²SCAN tests, work functions were 0.2 eV too low on average and up to 0.7 (37 faces of 16 crystals), and five elements' mean surface energies within 21% of measurement; compounds' are untested."}, "notes": ["The surface stress is rough: in our test on one face of a metal, it went from 0.8 to 1.9 N/m with the mesh and the thickness.", "The cut breaks 29.4 Mg–Rh (2.68 to 2.73 Å) and 22.0 Rh–Rh (2.67 to 2.73 Å) bonds per nm², for the two new faces together.", "The slab's two sides differ, so its energy and stress are their means, and any pair of numbers is in the order of the terminations.", "The slab is bare and stoichiometric. A learned potential (PET-OMat) chose its cut and starting positions, from which r²SCAN relaxed it, with its middle held. A reconstruction may have been missed, and no other thickness was tried."], "caution": "The crystal's structure or ground state is in some doubt; see the notes after the results.", "structure": {"cell": {"a": 2.752, "b": 8.706, "c": 4.716}, "sites": [["Mg", "2a", 0, 0, 0], ["Rh", "2b", 0, 0.5, 0.0129], ["Rh", "4d", 0, 0.246, 0.3291]], "relaxed_in": "r²SCAN", "starting_structure": "a calculated one from the Materials Project", "slab": {"atoms": 16, "thickness_A": 16.6, "surface_cell": {"a": 2.75, "b": 5.14, "gamma": 74.5}}}, "values": {"mean_surface_energy_J_per_m2": 2.19, "work_function_eV": [4.33, 5.27], "mean_tensile_surface_stress_averaged_over_directions_N_per_m": 3.1, "outer_atoms_move_out_from_slab_middle_A": [{"Mg": 0.12}, {"Rh": -0.07}]}, "ground_state": {"method": "r²SCAN", "program": "dft", "energy_above_hull_meV_per_atom": 0, "magnetic_order": "none"}, "notes_on_the_results": {"notes": ["Another cut of this face gives 2.15 J/m², as the mean of its two sides.", "The remaining notes are on the crystal's structure and ground state.", "Learned potentials relaxed some other structures of this formula and put them higher, and DFT didn't calculate them, so one may still be lower."]}, "run_times": {"this_property": ["The learned potential PET-OMat, first guess at the structure, which DFT may not use (4 atoms): 10 s on 4 vCPUs (AMD EPYC).", "The learned potential PET-OMat, screening and relaxations of candidate slabs, 3 runs (at most 112 atoms): from 21 s (1 face) to 1.7 min (13 faces) on 16 vCPUs, summing to 2.4 min.", "r²SCAN relaxation in a fixed cell, 4 runs (cell with vacuum): from 33 s to 62 s (both of those: 16 atoms, 112 k-points, 5 steps) on 16 vCPUs, summing to 3.2 min.", "r²SCAN single point, 4 runs (cell with vacuum): from 19 s (16 atoms, 240 k-points) to 69 s (16 atoms, 220 k-points) on 16 vCPUs, summing to 3.2 min.", "r²SCAN single point, 3 runs (4 atoms): from 48 s (3,388 k-points) to 85 s (3,600 k-points) on 4 vCPUs (Intel Xeon), summing to 3.6 min.", "Together these used 2.6 vCPU-hours.", "These runs were for 4 cuts of its faces together."]}}